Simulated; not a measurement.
{"title": "Diffusion of Cr through MoP, by Mo vacancies", "series": ["Cr in conducting borides, oxides and phosphides, on a metal's site", "Guests in MoP, on the Mo site"], "method": "Plane-wave PAW DFT in our DFT code, in a neutral periodic cell of the ideal crystal, of fixed size, at 0 K, with no zero-point energy or spin–orbit coupling. The learned potential PET-OMat-S 1.0 proposed starting structures, and gives none of the values. r²SCAN relaxed them with quicker settings: a 2×2×2 k-mesh, a smearing of 0.2 eV, coarser grids, larger cores for a host's late metals, and plane waves that fade out around 390 eV. r²SCAN's energies are single points at those structures, on a 5×5×5 mesh (interpolated from a coarser one) with that cutoff at 510 eV and a search for lower electronic and magnetic states, and are extrapolated from a smearing of 0.1 eV to none. PBEsol, RPBE and optB86b-vdW gave single points on the coarse mesh, with spin only where r²SCAN has moments and with those structures stretched to each one's own lattice, and take r²SCAN's correction for the mesh.", "search": "The potential found 10 forms and tried 68 paths between them. r²SCAN then made 11 relaxations, screened the saddles that could matter by single points, and made 6 climbing-image elastic bands, from bent starts. No saddle's vibrations were calculated. The search allows one vacancy, within 5.8 Å of the guest, and at most one host atom on a wrong site, so it leaves out clusters of vacancies. This is diffusion through the perfect lattice, while in a real film grain boundaries are often much faster.", "definitions": "The migration barrier is the highest saddle of the lowest path found on which the guest can travel without end, over the defect's lowest form. The pair has to travel as a whole, so the vacancy must also get round the guest, or leave it and come back. A binding energy is positive where the two attract. The activation energies are the highest saddle over the lone guest on its site, with and without the cost of making the vacancy, and hold at low temperature while few guests are paired. But where a vacancy costs less than the binding energy, most guests on these sites are paired in equilibrium, so the one with equilibrium vacancies counts from the pair, and equals the migration barrier. Clusters aren't allowed for. A guest that prefers another sort of site has to pay that difference too. A removed host atom goes to a reservoir at either of two limits. Each is where the host meets that pure element (body-centred cubic Mo; black P) or, if that comes first, where the other element's vacancies cost nothing. Each method has its own limits, which are named as in r²SCAN. These are outer bounds, which ignore antisites, the host's other compounds and any that the guest would form. A relaxation volume is by how much the defect would swell the crystal at a fixed shape (which the bulk modulus also assumes), and directions are on the conventional cell's three axes.", "known_errors": "Against measurements, the main method's activation energies with equilibrium vacancies, taken at a pure element's chemical potential or midway between the two and not at these records' narrower limits, were 51% off on average (2.25 eV, and at worst 101% too high, for Mo in MoSi₂) for 10 cases in TiC, ZrC, NbC, NiAl, MoSi₂, TiSi₂, CoSi₂ and TiN, and 9 were too high. That misses our mark for the values. The other functionals erred alike. The cell's size and the search's limits explain a part. The rest, which wasn't tested, is probably that real samples are off stoichiometry, and diffuse by clusters of defects or along boundaries. So diffusion in a real film may be many decades faster. The barrier wasn't checked apart from the other terms. In tests, a final mesh 1.6 times as dense moved 9 barriers by 0.01 eV on average (0.4% of their size, and 0.03 eV at most), and 21 vacancies' formation energies by 0.03 eV on average (1.4% of their size, and 0.13 eV at most). Cells of twice the size moved 14 barriers by 0.09 eV on average (3.0% of their size, and 0.39 eV at most), and 12 vacancies' formation energies by 0.07 eV on average (2.3% of their size, and 0.29 eV at most). VASP in our DFT code's place moved 7 barriers by 0.01 eV on average (0.3% of their size, and 0.02 eV at most), and 4 vacancies' formation energies by 0.01 eV on average (0.3% of their size, and 0.02 eV at most). The search can miss a lower path or form. Of 53 routes that a test searched again, twice as hard and with other potentials, 4 ended with a saddle or a resting form over 0.1 eV lower, and 2 with one that much higher, by up to 23% of the barrier. Binding energies are less sure in proportion. The denser mesh moved 7 of them by 0.03 eV on average (9% of their size, and 0.06 eV at most), and the larger cells moved 10 by 0.04 eV (10%, and 0.14 eV at most).", "host": {"name": "MoP", "structure": "WC type", "space_group": "P-6m2 (187)", "r²SCAN lattice constants, Å": [3.236, 3.236, 3.181], "r²SCAN bulk modulus, GPa": 233, "supercell": "128 sites, at least 12.73 Å from their images", "formation energy, eV per atom": {"r²SCAN": -0.71, "PBEsol": -0.76, "RPBE": -0.63, "optB86b-vdW": -0.69}, "r²SCAN mean Bader charges, e": {"Mo": 0.81, "P": -0.81}, "r²SCAN chemical potentials, in eV from the pure elements'": {"Mo-rich": {"Mo": 0.0, "P": -1.41}, "P-rich": {"Mo": -1.41, "P": 0.0}}}, "values": {"migration barrier, eV": {"r²SCAN": 3.89, "PBEsol": 4.1, "RPBE": 3.78, "optB86b-vdW": 3.93}, "vacancy's formation energy, eV": {"against pure Mo": {"r²SCAN": 2.31, "PBEsol": 2.41, "RPBE": 2.08, "optB86b-vdW": 2.24}, "Mo-rich": {"r²SCAN": 2.31, "PBEsol": 2.41, "RPBE": 2.08, "optB86b-vdW": 2.24}, "P-rich": {"r²SCAN": 0.9, "PBEsol": 0.88, "RPBE": 0.82, "optB86b-vdW": 0.87}}, "activation energy with equilibrium vacancies, eV": {"Mo-rich": {"r²SCAN": 6.18, "PBEsol": 6.49, "RPBE": 5.84, "optB86b-vdW": 6.14}, "P-rich": {"r²SCAN": 4.77, "PBEsol": 4.97, "RPBE": 4.58, "optB86b-vdW": 4.77}}, "binding energy of the lowest pair, eV": {"r²SCAN": 0.02, "PBEsol": 0.02, "RPBE": 0.02, "optB86b-vdW": 0.02}, "activation energy at a fixed concentration of vacancies, eV": {"r²SCAN": 3.87, "PBEsol": 4.08, "RPBE": 3.76, "optB86b-vdW": 3.91}, "r²SCAN binding energy of a pair 5.6 Å apart, eV": 0.02, "the path's highest hop that moves the guest": {"in which": "the guest moves 3.24 Å", "its top over the lowest pair, eV": {"r²SCAN": 1.87, "PBEsol": 2.78, "RPBE": 2.22, "optB86b-vdW": 2.53}}, "directions": "That barrier is for travel within the (0 0 1) plane or any equivalent. A vacancy that goes further than 5.8 Å from the guest wasn't tried, and might open more directions at that barrier.", "migration barrier in all three dimensions (an upper bound), eV": {"r²SCAN": 5.3, "PBEsol": 5.65, "RPBE": 5.06, "optB86b-vdW": 5.4}, "agreement": "r²SCAN, PBEsol, RPBE and optB86b-vdW put the migration barrier from 3.78 to 4.10 eV, a spread of 8% of r²SCAN's value."}, "rates": {"about": "Each is log₁₀ of a rate in s⁻¹, as ν exp(−E/kT) with that functional's energy. ν is 8.3 THz, the frequency in a sine-shaped well of the limiting hop's r²SCAN height, length and mass. That leaves out the entropy and the number of equivalent hops, which can add two or more decades, and an error of 0.1 eV is 0.75 decades at 400 °C.", "one pair's passages over the highest saddle": {"100 °C": {"r²SCAN": -39.7, "PBEsol": -42.5, "RPBE": -38.1, "optB86b-vdW": -40.1}, "400 °C": {"r²SCAN": -16.2, "PBEsol": -17.8, "RPBE": -15.4, "optB86b-vdW": -16.5}, "800 °C": {"r²SCAN": -5.4, "PBEsol": -6.3, "RPBE": -4.8, "optB86b-vdW": -5.5}}}, "the lowest form, in r²SCAN": {"form": "The guest is on a site of Mo, 0.02 Å from its centre. Empty site: Mo (3.2 Å from the guest).", "guest's nearest atoms' distances, Å": {"P": [2.41, 2.41, 2.42, 2.42, 2.46, 2.46]}, "guest's Bader charge, e": 0.92, "guest's Bader volume, Å³": 10.5, "guest's moment, μB": 1.68, "relaxation volume, Å³": -5.2, "guest's moment in the other methods, μB": {"PBEsol": 0.0, "RPBE": 0.0, "optB86b-vdW": 0.0}, "atoms around the guest (x y z from it, Å)": "P -1.59 -0.91 -1.57; P -1.59 -0.91 1.57; P 0.02 1.84 1.56; P 0.02 1.84 -1.56; P 1.65 -0.91 -1.59; P 1.65 -0.91 1.59; Mo 0.01 0.00 3.17; Mo 0.01 0.00 -3.17; Mo -1.61 -2.78 0.00; Mo 1.62 -2.79 0.00; Mo -1.61 2.81 0.00; Mo -3.24 0.01 0.00; Mo 1.62 2.82 0.00"}, "the highest saddle, in r²SCAN": {"on a hop in which": "an atom of Mo moves 1.66 Å", "that atom's nearest atoms' distances, Å": {"P": [2.28, 2.28, 2.56, 2.56, 2.87, 2.88], "Mo": [2.66]}, "guest's nearest atoms' distances, Å": {"P": [2.39, 2.39, 2.4, 2.4, 2.46, 2.47]}, "guest's Bader charge, e": 0.91, "guest's Bader volume, Å³": 10.5, "guest's moment, μB": 1.52, "relaxation volume, Å³": 1.1, "guest's moment in the other methods, μB": {"PBEsol": 0.0, "RPBE": 0.0, "optB86b-vdW": 0.0}, "atoms around the guest (x y z from it, Å)": "P 0.06 1.81 -1.57; P 0.06 1.81 1.57; P -1.55 -0.97 -1.56; P -1.55 -0.97 1.56; P 1.55 -0.85 -1.72; P 1.55 -0.85 1.72; Mo -1.57 2.75 0.00; Mo -3.19 -0.05 0.00; Mo -0.01 -0.01 -3.21; Mo -0.01 -0.01 3.21; Mo 2.60 -1.91 0.00; Mo 1.68 2.76 0.00; Mo -1.56 -2.85 0.00"}, "path": {"about": "Energies here are r²SCAN's with the quicker settings, over form A, which is the lowest with the final ones. These hops can be repeated without end, and each round advances the guest by 2.8 Å along [2 1 0] on average.", "forms": {"A": {"energy, eV": 0.0, "form": "The guest is on a site of Mo, 0.02 Å from its centre. Empty site: Mo (3.2 Å from the guest)."}, "B": {"energy, eV": 3.64, "form": "The guest is on a site of Mo, 0.09 Å from its centre. Empty or shared sites: Mo (3.3 Å from the guest), Mo (3.3 Å from the guest). An atom of Mo (3.3 Å from the guest) lies off the sites, 2.26 Å from an atom of P."}}, "hops": [{"from": "A", "to": "B", "in which": "an atom of Mo moves 1.66 Å", "top, eV": 3.79}, {"from": "B", "to": "A", "in which": "an atom of Mo moves 1.66 Å", "top, eV": 3.79}, {"from": "A", "to": "A", "in which": "an atom of Mo moves 3.25 Å", "top, eV": 3.66}, {"from": "A", "to": "A", "in which": "the guest moves 3.24 Å", "top, eV": 1.84}]}, "run_times": ["r²SCAN relaxation of the perfect supercell, in our DFT code (128 atoms): 72 s on 16 vCPUs (AMD EPYC).", "r²SCAN single points at the full cutoff, on the fine mesh with a search for lower electronic states, and on the coarse mesh, in our DFT code, 2 runs (127 to 128 atoms): 677 to 752 s each on 32 vCPUs (AMD EPYC, Intel Xeon).", "single points in PBEsol, RPBE, optB86b-vdW, in our DFT code, 2 runs (127 to 128 atoms): 241 to 253 s each on 8 vCPUs (AMD EPYC, Intel Xeon).", "relaxations of a reference crystal or molecule in each functional, in our DFT code, 8 runs (1 to 8 atoms): 6 to 78 s each on 8 vCPUs (AMD EPYC).", "a search for forms and paths with the learned potential PET-OMat-S 1.0, which only proposes structures (127 atoms): 375 s on 8 vCPUs (Intel Xeon).", "a stretch of the search for the lowest path, which is many r²SCAN relaxations and elastic bands, in our DFT code (127 atoms): 573 s on one H100.", "r²SCAN single points at the full cutoff, on the fine mesh with a search for lower electronic states, and on the coarse mesh, in our DFT code, 9 runs (127 to 128 atoms): 34 to 91 s each on one H100.", "single points in PBEsol, RPBE, optB86b-vdW, in our DFT code, 2 runs (127 to 128 atoms): 28 to 233 s each on one H100.", "a search for single sites' forms with the learned potential PET-OMat-S 1.0, which only proposes structures, 2 runs (127 to 128 atoms): 37 to 412 s each on 4 vCPUs (AMD EPYC, Intel Xeon).", "r²SCAN relaxations of one site, in our DFT code, 2 runs (127 to 128 atoms): 73 to 696 s each on 8 vCPUs (AMD EPYC, AMD EPYC 9755)."]}